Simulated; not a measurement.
{"formula": "CuNb4Se8", "space_group": "C2/m", "property": "electric field gradients and quadrupole couplings", "method": {"name": "r²SCAN+rVV10", "program": "dft", "known_error": "In our tests on 74 crystals, 83 quadrupole couplings of various elements lay typically 10% from the measured ones, and within 25% four times in five, though small ones can be far off."}, "notes": ["The gradients are for atoms at rest. Vzz is the tensor's principal value of largest size. A coupling is the size of eQVzz/h, for the isotope's tabulated quadrupole moment Q (Stone, IAEA, INDC(NDS)-0833, 2021). A site's number counts its element's sites in the structure's order."], "caution": "Some of these results are doubtful; see the notes after them.", "structure": {"cell": {"a": 26.045, "b": 3.489, "c": 6.026, "beta": 103.08}, "sites": [["Cu", "2a", 0, 0, 0], ["Nb", "4i", 0.1253, 0, 0.1136], ["Nb", "4i", 0.3745, 0, 0.3593], ["Se", "4i", 0.0583, 0, 0.7191], ["Se", "4i", 0.192, 0, 0.8588], ["Se", "4i", 0.3112, 0, 0.642], ["Se", "4i", 0.4388, 0, 0.7638]], "relaxed_in": "r²SCAN+rVV10", "starting_structure": "a calculated one from the Materials Project"}, "values": {"sites": {"Cu": {"Vzz_1e21_V_per_m2": 0.9, "asymmetry": 0.52, "Vzz_axis": "towards a neighbouring Se", "isotope": "63Cu", "quadrupole_coupling_size_MHz": 4.77, "highest_NQR_line_MHz": 2.49}, "Nb1": {"Vzz_1e21_V_per_m2": 3.93, "asymmetry": 0.72, "isotope": "93Nb", "quadrupole_coupling_size_MHz": 30.4, "highest_NQR_line_MHz": 4.85}, "Nb2": {"Vzz_1e21_V_per_m2": -5.71, "asymmetry": 0.89, "isotope": "93Nb", "quadrupole_coupling_size_MHz": 44.2, "highest_NQR_line_MHz": 6.87}, "Se1": {"Vzz_1e21_V_per_m2": 8.43, "asymmetry": 0.38}, "Se2": {"Vzz_1e21_V_per_m2": -4.23, "asymmetry": 0.03}, "Se3": {"Vzz_1e21_V_per_m2": -8.21, "asymmetry": 0.12}, "Se4": {"Vzz_1e21_V_per_m2": -7.97, "asymmetry": 0.3}}}, "ground_state": {"method": "r²SCAN+rVV10", "program": "dft", "energy_above_hull_meV_per_atom": 14, "magnetic_order": "none"}, "notes_on_the_results": {"notes": ["At Cu, a coarser mesh of k-points changes the gradient by 9%.", "By Löwdin's projections, Cu's d orbitals hold 9.73 electrons, and dxy + dx²−y² − (dxz + dyz)/2 − dz² is +0.05, with z along the axis of Vzz. These counts move charge from anions to cations, so they compare only between sites with like neighbours, and to about 0.03 electron. A positive imbalance makes Vzz more positive, but uneven p orbitals, which aren't counted, often outweigh it.", "At Nb1, Nb2, Se1, Se2, Se3 and Se4, a coarser mesh of k-points may change the gradient by up to a quarter, or by 0.04 × 10²¹ V/m² where it is small.", "Where the asymmetry is near 1, Vzz's sign and axis say little.", "The remaining notes are on the crystal's structure and ground state.", "Another structure of this formula, one from our own calculations in space group Pm, lies 10 meV per atom below the crystal."]}, "run_times": {"this_property": ["r²SCAN+rVV10 single point with electric field gradients, 2 runs (13 atoms): 17 s (320 k-points) and 35 s (720 k-points) on 16 vCPUs (AMD EPYC).", "r²SCAN+rVV10 single point (13 atoms, 320 k-points): 30 s on 16 vCPUs (AMD EPYC).", "Together these used 22 vCPU-minutes."]}}